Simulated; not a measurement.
{"series": "recombinative desorption, as the reaction changes (crystal: Si; face: (001)-2×1 in a cell of four dimers; cover of the other sites: none; site: neighbouring atoms of two dimers in one row)", "what_changes": "the reaction", "about": "These values are gathered from the members' own records, and the series may have further members that aren't given here. A pair of members is compared in the methods that have both. The methods disagree on it if two put it in opposite orders, each by more than any stated margin, and it's otherwise too close to tell if one is within that margin. Signs are counted likewise. A percentage is null where the mean size is within the margin. Agreement between methods doesn't show that they're right.", "quantities": [{"quantity": "the largest rise on the whole way from the reactants to the products, any desorption included, in eV", "methods_and_checks": ["Plane-wave PAW DFT on slabs in the DFT code, with no zero-point terms. A learned potential proposed the structures, r²SCAN+rVV10 converged them, and any other method is a single point on those. This sort of step missed our check against measurements. Against 6 measured barriers to the desorption of H₂ from Si, Ge and diamond, and of HCl and HBr from Ge, with zero-point terms added and the lowest of our mechanisms for each, r²SCAN+rVV10 was off by 0.33 eV on average (15% of their mean size), and too high in 4. On the same structures the error was 0.34 eV (15%) in HSE06-D3(BJ), 0.43 eV (19%) in rev-vdW-DF2, 0.49 eV (21%) in RPBE. Of 8 differences over 0.3 eV between those cases, r²SCAN+rVV10 had the right sign in 8, and was off by 0.63 eV (39%) on average. Most of the references rest on desorption peaks with an assumed prefactor, and are uncertain by about 15%. The largest misses, on diamond, are each for one mechanism. RPBE has no dispersion term, so can put a state that dispersion binds, as it does a large adsorbed molecule, far too high. The methods' agreement is therefore also counted without it."], "members": [{"member": "Cl* + H* → HCl(g), at neighbouring atoms of two dimers in one row (Si–Cl and Si–H)", "note": "No saddle was found.", "r²SCAN+rVV10": 2.8, "HSE06-D3(BJ)": 2.67, "rev-vdW-DF2": 2.35, "RPBE": 2.04}, {"member": "H* + H* → H₂(g), at neighbouring atoms of two dimers in one row (Si–H and Si–H)", "note": "Its own record lists a doubt. In one of its states a bare dimer is flat, and the methods disagree on what that costs.", "r²SCAN+rVV10": 2.26, "HSE06-D3(BJ)": 2.23, "rev-vdW-DF2": 2.01, "RPBE": 2.06}], "agreement": {"margin": 0.03, "all methods but RPBE": {"on_each_member's_sign": {"agree": 2, "disagree": 0}, "on_each_pair's_order": {"agree": 1, "disagree": 0}}, "all methods": {"on_each_member's_sign": {"agree": 2, "disagree": 0}, "on_each_pair's_order": {"agree": 0, "disagree": 0, "too_close_to_tell": 1}}, "HSE06-D3(BJ) against r²SCAN+rVV10": {"on_each_member's_sign": {"agree": 2, "disagree": 0}, "on_each_pair's_order": {"agree": 1, "disagree": 0}, "mean_difference": -0.08, "mean_absolute_difference_as_percent_of_the_mean_size": 3.2, "mean_absolute_difference_in_changes_between_members_as_percent_of_their_mean_size": 18.5}, "rev-vdW-DF2 against r²SCAN+rVV10": {"on_each_member's_sign": {"agree": 2, "disagree": 0}, "on_each_pair's_order": {"agree": 1, "disagree": 0}, "mean_difference": -0.35, "mean_absolute_difference_as_percent_of_the_mean_size": 13.8, "mean_absolute_difference_in_changes_between_members_as_percent_of_their_mean_size": 37.0}, "RPBE against r²SCAN+rVV10": {"on_each_member's_sign": {"agree": 2, "disagree": 0}, "on_each_pair's_order": {"agree": 0, "disagree": 0, "too_close_to_tell": 1}, "mean_difference": -0.48, "mean_absolute_difference_as_percent_of_the_mean_size": 19.0, "mean_absolute_difference_in_changes_between_members_as_percent_of_their_mean_size": 103.7}}}, {"quantity": "the reaction energy, in eV", "methods_and_checks": ["Plane-wave PAW DFT on slabs in the DFT code, with no zero-point terms. A learned potential proposed the structures, r²SCAN+rVV10 converged them, and any other method is a single point on those. This sort of step missed our check against measurements. Against 6 measured barriers to the desorption of H₂ from Si, Ge and diamond, and of HCl and HBr from Ge, with zero-point terms added and the lowest of our mechanisms for each, r²SCAN+rVV10 was off by 0.33 eV on average (15% of their mean size), and too high in 4. On the same structures the error was 0.34 eV (15%) in HSE06-D3(BJ), 0.43 eV (19%) in rev-vdW-DF2, 0.49 eV (21%) in RPBE. Of 8 differences over 0.3 eV between those cases, r²SCAN+rVV10 had the right sign in 8, and was off by 0.63 eV (39%) on average. Most of the references rest on desorption peaks with an assumed prefactor, and are uncertain by about 15%. The largest misses, on diamond, are each for one mechanism. RPBE has no dispersion term, so can put a state that dispersion binds, as it does a large adsorbed molecule, far too high. The methods' agreement is therefore also counted without it."], "members": [{"member": "Cl* + H* → HCl(g), at neighbouring atoms of two dimers in one row (Si–Cl and Si–H)", "r²SCAN+rVV10": 2.8, "HSE06-D3(BJ)": 2.67, "rev-vdW-DF2": 2.35, "RPBE": 2.04}, {"member": "H* + H* → H₂(g), at neighbouring atoms of two dimers in one row (Si–H and Si–H)", "note": "Its own record lists a doubt. In one of its states a bare dimer is flat, and the methods disagree on what that costs.", "r²SCAN+rVV10": 1.97, "HSE06-D3(BJ)": 1.86, "rev-vdW-DF2": 1.52, "RPBE": 1.38}], "agreement": {"margin": 0.03, "all methods but RPBE": {"on_each_member's_sign": {"agree": 2, "disagree": 0}, "on_each_pair's_order": {"agree": 1, "disagree": 0}}, "all methods": {"on_each_member's_sign": {"agree": 2, "disagree": 0}, "on_each_pair's_order": {"agree": 1, "disagree": 0}}, "HSE06-D3(BJ) against r²SCAN+rVV10": {"on_each_member's_sign": {"agree": 2, "disagree": 0}, "on_each_pair's_order": {"agree": 1, "disagree": 0}, "mean_difference": -0.12, "mean_absolute_difference_as_percent_of_the_mean_size": 5.0, "mean_absolute_difference_in_changes_between_members_as_percent_of_their_mean_size": 2.4}, "rev-vdW-DF2 against r²SCAN+rVV10": {"on_each_member's_sign": {"agree": 2, "disagree": 0}, "on_each_pair's_order": {"agree": 1, "disagree": 0}, "mean_difference": -0.45, "mean_absolute_difference_as_percent_of_the_mean_size": 18.9, "mean_absolute_difference_in_changes_between_members_as_percent_of_their_mean_size": 0.0}, "RPBE against r²SCAN+rVV10": {"on_each_member's_sign": {"agree": 2, "disagree": 0}, "on_each_pair's_order": {"agree": 1, "disagree": 0}, "mean_difference": -0.675, "mean_absolute_difference_as_percent_of_the_mean_size": 28.3, "mean_absolute_difference_in_changes_between_members_as_percent_of_their_mean_size": 20.5}}}]}